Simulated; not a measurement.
{"formula": "Na2Sb4O7", "space_group": "C2/c", "property": "point defect", "of": {"defect": "N on O's site", "site": ["O", "8f", 0.2067, 0.3158, 0.0422]}, "method": {"name": "r²SCAN supercell at one k-point, searched from several starting structures in PBEsol, relaxed in VASP, given its energies by single points in our DFT code, corrected for its size, and set against HSE06's band edges", "program": "VASP 6.6.1 for the supercells' structures, with our DFT code for their energies, our DFT code for the band edges and the permittivity, and pydefect 0.10.1 for the correction", "known_error": "Twenty-four acceptors' levels were 0.26 eV from measured ones on average, and mostly too deep, and localised holes were up to 0.8 eV too deep; formation energies were 0.5 eV off for Schottky and Frenkel pairs, nearly all in halides, and a like calculation of neutral oxygen vacancies was 0.8 eV off. All those tests but the oxygen vacancies' had VASP's energies for the supercells, and not our DFT code's. The cells weren't relaxed again in our DFT code, which would usually change the energies only slightly."}, "notes": ["N₂ and O₂ are taken as no richer than at 1000 K and 1 bar, and all else is at 0 K.", "The remaining notes are on the crystal's structure and ground state.", "The gap in r²SCAN is typically 20 to 30% too narrow, by our tests."], "caution": "Some of these results are doubtful; see the notes after them.", "structure": {"cell": {"a": 11.259, "b": 16.712, "c": 5.688, "beta": 117}, "sites": [["Na", "8f", 0.0801, 0.0931, 0.0731], ["Sb", "8f", 0.1421, 0.2453, 0.682], ["Sb", "8f", 0.214, 0.4318, 0.2758], ["O", "4e", 0, 0.8044, 0.25], ["O", "8f", 0.1357, 0.1357, 0.4932], ["O", "8f", 0.2067, 0.3158, 0.0422], ["O", "8f", 0.1935, 0.0131, 0.8996]], "relaxed_in": "r²SCAN", "starting_structure": "a measured one from the Crystallography Open Database"}, "values": {"host_band_gap_eV": 4.04, "stable_charges": null, "transition_levels": [{"charges": "+2/+1", "above_valence_band_eV": null, "below_conduction_band_eV": null}, {"charges": "+1/0", "above_valence_band_eV": null, "below_conduction_band_eV": null}, {"charges": "0/-1", "above_valence_band_eV": null, "below_conduction_band_eV": null}], "formation_energy_with_fermi_level_at_valence_band_top_eV": {"+2": null, "+1": null, "0": 3.02, "-1": 4.43}, "formation_energy_with_fermi_level_in_mid_gap_eV": 2.41, "growth_for_these_energies": {"favours_the_defect": "most", "chemical_potentials_from_elements_at_0_K_eV": {"N": -1.03, "O": -2.46}, "in_equilibrium_with": ["N₂ gas at 1000 K and 1 bar", "elemental Sb", "solid Na₃SbO₄ from the Materials Project"]}, "unpaired_electrons": {"+2": null, "+1": null, "0": 1, "-1": 0}}, "ground_state": {"method": "r²SCAN", "program": "our DFT code", "energy_above_hull_meV_per_atom": 0, "magnetic_order": "none"}, "notes_on_the_results": {"notes": ["Charges from +3 to −1 were calculated, in a supercell of 52 atoms whose images lie 10.2 Å apart. There, at one mean-value k-point, away from Γ, VASP relaxed 19 defect structures with PBEsol, and then, with r²SCAN, the best at each charge that the defect held. A relaxation stops, often at its first step in the second functional, once it is predicted to gain under 4 meV more in the first or 8 meV in the second, and that gain is counted. One that runs out of steps may have up to 50 meV left. The size correction (after Kumagai and Oba) uses a static permittivity of 9 to 22 by axis. Of three sites it is on the one that is lowest at a charge of −1, by 0.16 and 0.38 eV in PBEsol. Its other charges were started only there, and on another site its levels may differ. Of the four sites that O has, only three were calculated.", "Aligned by the mean electrostatic potential, HSE06's valence-band top lies 0.45 eV below r²SCAN's, and its conduction-band bottom 0.24 eV above r²SCAN's, whose gap is 3.35 eV with the supercell's settings. These values leave out spin–orbit coupling, which hardly changes the ground state's gap. Unless it is said below, a deep level stays put while those edges move, so its depth changes by that edge's shift.", "The formation energies and levels are from single points in our DFT code with r²SCAN, at the same k-point, on the structures that VASP relaxed: the perfect cell's and the defect's at charges of +3, +2, +1, 0 and −1, and also as the trapped hole distorts it. The elements' energies are our DFT code's too, as the chemical potentials are. The structures, the spins, the orbitals that decide which states count and the relaxation that follows a capture are VASP's. So are r²SCAN's own gap and band edges above, and the energy by which the perfect crystal traps a carrier, which therefore compares only roughly with the energies here.", "The level (+1/0) isn't settled, since if the localised hole comes out too deep, it comes out too near the valence band. At the level (0/−1) the hole is localised on and around one N (one with 3 Sb neighbours). Its energy is taken from the orbital that it empties, in the distorted cell with that orbital filled, since r²SCAN would spread it out, and moves with the valence-band top from r²SCAN to HSE06. In our tests holes that spread this far over their neighbours came out 0.2 to 0.3 eV too deep in a cell of the usual size.", "At a charge of −1, it has 3 Sb at 2.02 to 2.15 Å, where O had 3 Sb at 1.99 to 2.33 Å. At a charge of +1, it has 3 Sb at 1.99 to 2.36 Å, where O had 3 Sb at 1.99 to 2.33 Å, and lies 0.5 Å off the site. At a charge of +2, with one unpaired electron and 65% of the atoms' spin on one N, it has 1 O at 1.34 Å and 1 Sb at 2.11 Å, where O had 3 Sb at 1.99 to 2.33 Å (of which 2 Sb are now 2.85 to 2.88 Å away), and lies 0.7 Å off the site, and one O atom has moved 1.3 Å towards the defect's site. At a charge of 0 the defect has the localised hole. 29% of its orbital is on one N, with 28% on one Sb and 16% on one O nearby. The N's 3 bonds to Sb, of 2.02 to 2.15 Å, change by between −0.04 and +0.11 Å. Another bond of 2.38 Å, between one O and one Sb, shortens by 0.16 Å.", "The following capture's numbers are only for information, and aren't settled, since the carrier is loosely trapped, and in GaN such a one's emission came out 0.8 eV too low. At a charge of 0 the defect can capture an electron from the conduction-band bottom, which frees 2.63 eV. The atoms then move, by 3.9 amu^½ Å in mass-weighted distance, and give 0.94 eV to phonons, so the emission peaks at 1.69 eV. Of that relaxation, 0.36 eV is the correction for the cell's size, mostly for the ions' polarisation beyond it. The motion and its forces are only those within the cell. By the forces that set off that motion, the phonons' mean energy is 51 meV, and so the Huang–Rhys factor is 19. That makes the band 0.52 eV wide at half its height in the cold, and 0.59 eV at 300 K. The two states' parabolas cross 0.75 eV up, which is the classical barrier to capture without light. Any error in HSE06's gap passes into these energies.", "At a charge of +3 at least one starting structure didn't settle, or rearranged the whole cell, and is left out.", "A state at a charge of +3 isn't counted, since this method can't put a further, loosely held hole on the same footing as the trapped first one.", "By this method a hole also traps itself in the perfect crystal, by 0.67 eV, so no more than the rest of its depth binds it to the defect.", "By this method, the last hole at a charge of +2 is bound hardly more deeply, if at all, than one that traps itself in the perfect crystal, which gains 0.67 eV with its self-interaction avoided. So it may belong or pass to the host, and that charge may not be stable. The charge +1 came out stable by no more than this method's error, so it may not be stable at all. Only the nearest neighbours are listed, so longer bonds may be left out. HSE06 often makes so wide a gap too narrow, by a few tenths of an eV or, in the widest, by over 2 eV, so levels may lie further from one edge or both than is given, and one just inside the true gap may be missed. The edges' error also passes into the formation energies of charged states, and of those with a shallow or localised carrier.", "With two or more holes, this defect may have a lower structure than the search found, since the atoms around it can then bond or move in more ways than were tried. So the values that this is likeliest to change aren't given, and the others are for the structures that were found."]}, "run_times": {"this_property": ["Our DFT code, r²SCAN single point (26 atoms, 24 k-points): 17 s on 4 vCPUs (Intel Xeon).", "Our DFT code, HSE06 single point with band energies (26 atoms, 18 k-points, bands at 3 k-points): 2.5 min on 16 vCPUs (Intel Xeon).", "Our DFT code, r²SCAN single point with band energies (26 atoms, 45 k-points, bands at 4 k-points): 13 s on 16 vCPUs (Intel Xeon).", "Our DFT code, r²SCAN DFPT Γ-point phonons, permittivity and Born charges with their ground state (26 atoms, 24 k-points, further k-points of its own for the field's response): 2.4 min on 16 vCPUs (Intel Xeon).", "pydefect, finite-size charge corrections, 27 runs: 1 to 3 s each on 4 vCPUs (AMD EPYC), summing to 54 s.", "Our DFT code, r²SCAN single point, 7 runs (52 atoms, 1 k-point): from 27 s to 79 s (both of those: charged cell) on 4 vCPUs (Intel Xeon), summing to 5.8 min.", "Our DFT code, r²SCAN single point with band energies (26 atoms, 45 k-points, bands at 12 k-points): 48 s on 4 vCPUs (Intel Xeon).", "Its runs, timed or not, include those on the perfect crystal, and any on an element, but not those behind its hull of competing phases."]}}